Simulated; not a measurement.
{"formula": "Cs2Gd6N2Te7", "space_group": "C2/m", "property": "effective masses", "method": {"name": "r²SCAN+rVV10 without spin–orbit coupling or phonons, as the bare bands' conductivity masses, averaged over each edge's carriers at 300 K", "program": "The DFT code and BoltzTraP2 26.3.1", "known_error": "We have no test on magnets, whose masses depend strongly on the functional."}, "notes": ["A carrier's mass is the harmonic mean over directions.", "The distance to the next band is the least at one k-point, among the states within 0.1 eV of the edge.", "Spin–orbit coupling on its heavy atoms can change the masses markedly.", "The moments are held in their order, which a real crystal may have lost at 300 K. Another order, even of nearly the same energy, can halve or double a heavy mass.", "Coordinates of k are in the reciprocal axes of the conventional cell.", "The remaining notes are on the crystal's structure and ground state.", "Without spin–orbit coupling, a narrow gap in r²SCAN+rVV10 of a compound of Sb, Te, Hg or Tl can be too wide as well as too narrow.", "With spin–orbit coupling a gap in r²SCAN+rVV10 is usually too narrow, so it needn't be nearer the real one than the gap without.", "r²SCAN+rVV10 can choose the wrong magnetic order, or give one to a crystal that really has none."], "caution": "The crystal's structure or ground state is in some doubt; see the notes after the results.", "values": {"electron_mass_mₑ": 0.54, "electron_masses_by_direction_mₑ": {"along b": 0.19, "at 19° from a": 5.4, "at 19° from the normal to the ab plane": 6.1}, "electron_density_of_states_mass_mₑ": 1.3, "effective_density_of_conduction_states_at_300_K_per_cm3": 3.5e+19, "conduction_bottom_at": "zone-boundary point k = (1, 0, 0)", "distance_to_the_next_conduction_band_of_its_spin_eV": 0.43, "hole_mass_mₑ": 0.41, "hole_masses_by_direction_mₑ": {"along b": 0.16, "at 10° from the normal to the ab plane": 1.3, "at 10° from a": 2.4}, "hole_density_of_states_mass_mₑ": 0.7, "effective_density_of_valence_states_at_300_K_per_cm3": 1.5e+19, "valence_top_at": "Γ", "distance_to_the_next_valence_band_of_its_spin_eV": 0.31}, "structure": {"cell": {"a": 23.981, "b": 4.238, "c": 11.444, "beta": 103.71}, "sites": [["Cs", "4i", 0.0663, 0, 0.6974], ["Gd", "4i", 0.1648, 0, 0.391], ["Gd", "4i", 0.2158, 0, 0.13], ["Gd", "4i", 0.4098, 0, 0.8629], ["N", "4i", 0.1377, 0, 0.1956], ["Te", "2a", 0, 0, 0], ["Te", "4i", 0.2405, 0, 0.6623], ["Te", "4i", 0.3367, 0, 0.0584], ["Te", "4i", 0.4254, 0, 0.5952]], "relaxed_in": "r²SCAN+rVV10", "starting_structure": "a calculated one from the Open Quantum Materials Database"}, "ground_state": {"method": "r²SCAN+rVV10", "program": "dft", "energy_above_hull_meV_per_atom": 0, "magnetic_order": "antiferromagnetic", "kind_of_order_is_decided_in_this_method": false}, "notes_on_the_results": {"notes": ["The remaining notes are on the crystal's structure and ground state.", "The magnetic order is undecided, since the lowest states are too close to rank with confidence.", "The gap depends on the order: in r²SCAN+rVV10 and on the same k-points, another state, with a net moment of 14.0 μB per formula unit, has a gap that is 0.11 eV narrower."]}, "run_times": {"this_property": ["r²SCAN+rVV10 single point with band energies, 6 runs (17 atoms, 96 k-points, spin-polarised): from 90 s (bands at 36 k-points) to 5.9 min (bands at 320 k-points) on 16 vCPUs (AMD EPYC), summing to 24 min.", "BoltzTraP2, band interpolation and Boltzmann transport (17 atoms, 10 bands, 470 irreducible k-points): 31 s on 4 vCPUs (AMD EPYC).", "Together these used 6.3 vCPU-hours."]}}